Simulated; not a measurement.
{"material": "amorphous SiO₂/largely crystalline HfO₂ with an oxide layer of Tl, at 10.9×10¹⁴ cations/cm²", "family": "thinner and thicker dipole layers between amorphous silica and largely crystalline hafnia", "design": {"dopant": "Tl", "codopant": null, "share": 50, "cations": 12}, "added_cations_1e14_per_cm2": {"Tl": 10.88}, "method": "Learned potentials made this structure. NEP89 quenched the two films, and PET-MAD relaxed them, and then, with every mass set to 25 u, melted the middle of the stack at 5000 K, held it at 3200 K for 4.5 ps, cooled it to 1400 K in 9 ps and then to 100 K, and relaxed it. r²SCAN at 500 eV (PAW, Γ point, dipole correction) then relaxed it for up to 12 steps, towards 0.12 eV/Å. Atoms tagged 0 stayed where the potentials put them, and those tagged 2 moved as one body. The undoped stacks' and crystalline oxides' values were calculated beforehand in the DFT code, with the same PAW files. A threshold shift is the vacuum step of a blank, which is the same stack with a layer of HfO₂, less this stack's. The blank's layer has as many cations as this one. What HSE06 adds to the blank is taken from a blank with eight. No cell was tested for whether bonds still join the silica to the hafnia.", "check_against_measurements": "At this dose the method failed its check. With La, Al and Y, mean shifts from the blank were 0.37 V off, where predicting no shift gives 0.29, though the three came out in the measured order. From the stack with no layer, which wasn't the check's zero, they were 0.20 V off. The measured values were interpolated or scaled from other doses, and the other elements and quantities are unchecked at this one. No measured shift was compared for Tl.", "limits": "There is no silicon channel, gate metal or fixed charge, and the layer was put at the interface by hand. The potentials have no explicit long-range electrostatics. PET-MAD's energies favour large dipoles more than r²SCAN's do, so it probably exaggerates differences between layers. The slab's free faces can set its gap. The melt's height is fixed by an assumed volume for each oxide, which the added thickness mostly repeats.", "note": "This is one small glass. Its step scatters from glass to glass by 0.6 to 1.2 V, depending on the layer, so only the mean of many is a prediction. A state's shares are as the DFT code divides it among the atoms, and another division would give other shares.", "zero_of_the_shifts": "The blank only adds HfO₂ to HfO₂, which should shift nothing, yet its vacuum step lies 0.41 ± 0.05 V from that of the stack with no layer, for an unknown cause. So the zero of these shifts is unsure by about that much, and those from the blank were mostly more negative than the measured ones.", "threshold_shift_of_all_cells_V": {"mean": -1.462, "standard_error": 0.076, "cells": 119, "mean_from_the_stack_with_no_layer": -1.042}, "r2SCAN": {"vacuum_step_hafnia_less_silica_eV": -0.917, "slab_gap_eV": 2.531, "highest_filled_state_shares": {"O": 0.5, "Si": 0.02, "Hf": 0.01, "Tl": 0.46}, "lowest_empty_state_shares": {"O": 0.25, "Si": 0.01, "Hf": 0.06, "Tl": 0.69}, "threshold_shift_V": -0.878, "largest_force_left_eV_per_angstrom": 0.081, "dopants": {"Tl": {"effective_coordination_number": 2.82, "oxygen_bond_angstrom": 2.536, "share_of_its_oxygens_on_Si": 0.65, "share_of_its_oxygens_on_Hf": 0.42}}, "Si_O_Si_bridges": 43, "oxygens_on_one_Si": 10, "O_O_bonds": 0}, "structure_from_the_learned_potentials": {"cell_angstrom": [10.5, 10.5, 31.0], "elements": "O O O O O O O O O O Si O O Si O Si O Si Si Si O O Si O Si Si O O O O O O O O O Si Si Si Si O O O O Si Si Si Si O O O O O O Si O Si Si Si O Si Si O O O Si O O O O O O O O O Hf O O Hf O O O O Hf Hf O Hf Hf O O O O O O O Hf Hf Hf O O O Hf O O O O Hf O O O O O Hf Hf O O O O Hf O O O Hf Hf O O Hf Hf O O O Hf O Hf O O Hf Hf O Hf O Hf O O O O Tl Tl O Tl Tl Tl O Tl O Tl O Tl Tl Tl O Tl Tl", "tags": "111111010110011001101100110001111110100000001100101011010100010101000000212212122222111121121111122112211112221212222211212122112222211111212211111111111111111111", "positions_angstrom": [[1.862, 5.099, 11.258], [2.691, 6.104, 13.513], [9.244, 10.09, 10.983], [1.204, 0.485, 10.347], [9.772, 4.618, 11.081], [0.46, 4.751, 13.456], [4.453, 9.65, 7.02], [8.737, 0.747, 13.372], [8.537, 1.467, 6.571], [8.645, 7.013, 10.998], [3.225, 5.341, 12.115], [7.376, 3.233, 5.258], [0.946, 4.693, 7.26], [1.535, 5.424, 14.561], [5.742, 0.08, 10.778], [6.876, 3.673, 9.181], [5.668, 2.308, 6.783], [4.108, 2.349, 12.453], [1.742, 2.024, 10.521], [7.638, 4.477, 6.299], [7.44, 4.747, 10.217], [6.979, 2.122, 9.694], [7.037, 1.801, 6.043], [3.736, 7.984, 9.078], [9.996, 6.436, 16.625], [10.306, 10.277, 9.804], [4.227, 7.091, 6.672], [0.634, 2.072, 6.851], [2.06, 8.692, 7.153], [7.16, 9.299, 12.571], [3.829, 3.958, 12.69], [4.179, 6.071, 11.013], [9.015, 5.251, 16.12], [0.862, 2.711, 11.744], [9.612, 8.711, 13.207], [10.15, 5.696, 7.283], [5.756, 9.34, 11.774], [1.544, 3.213, 7.589], [5.978, 0.838, 9.43], [6.539, 0.26, 5.666], [0.088, 8.867, 8.985], [5.784, 6.479, 8.648], [7.687, 3.846, 7.797], [4.573, 2.698, 7.909], [3.66, 10.257, 13.976], [4.849, 7.077, 9.886], [0.469, 8.68, 7.403], [9.09, 5.178, 6.158], [5.718, 8.011, 10.862], [5.279, 3.87, 8.823], [3.366, 1.377, 13.581], [10.352, 9.984, 6.627], [3.266, 2.034, 11.066], [8.719, 9.891, 12.53], [9.738, 0.863, 8.758], [0.593, 4.318, 11.887], [5.798, 6.813, 7.041], [8.833, 5.659, 10.24], [4.536, 1.378, 8.865], [9.944, 0.983, 7.157], [3.575, 8.362, 7.489], [4.473, 9.492, 12.737], [6.461, 5.6, 6.212], [2.083, 4.25, 15.486], [6.073, 9.755, 6.882], [2.244, 9.552, 14.162], [9.519, 5.755, 8.777], [6.605, 8.215, 6.73], [3.15, 3.108, 7.248], [6.627, 10.364, 8.298], [1.504, 2.949, 9.177], [10.481, 7.232, 6.886], [4.722, 1.287, 23.925], [1.191, 10.227, 20.07], [1.219, 8.008, 25.314], [1.217, 9.262, 23.731], [0.738, 6.541, 15.48], [6.468, 5.423, 24.214], [0.858, 2.142, 20.837], [1.222, 6.536, 23.927], [6.468, 4.048, 25.684], [8.216, 9.264, 23.732], [9.969, 5.425, 24.214], [4.721, 2.756, 25.316], [4.772, 5.298, 19.986], [1.418, 3.846, 21.614], [8.44, 8.995, 18.245], [8.08, 5.441, 20.034], [8.219, 6.539, 23.924], [6.35, 2.851, 21.142], [2.903, 10.439, 22.102], [1.222, 4.01, 23.734], [4.505, 7.824, 19.904], [6.475, 10.263, 22.162], [3.033, 6.564, 20.513], [1.204, 8.941, 21.652], [2.728, 1.121, 20.273], [2.971, 1.608, 25.742], [2.969, 4.049, 25.693], [2.511, 1.64, 18.38], [8.058, 3.989, 21.448], [9.964, 1.61, 25.742], [2.971, 6.86, 25.742], [6.473, 5.234, 22.13], [8.037, 10.243, 20.011], [6.339, 6.73, 19.829], [6.553, 7.878, 21.394], [6.468, 9.3, 25.69], [8.22, 1.292, 23.916], [4.719, 6.538, 23.923], [3.008, 7.928, 21.958], [9.967, 0.174, 24.215], [4.87, 4.035, 21.621], [6.468, 6.857, 25.741], [9.969, 6.86, 25.74], [4.725, 9.263, 23.729], [4.716, 4.011, 23.733], [2.969, 0.174, 24.214], [1.338, 7.582, 20.049], [10.023, 4.886, 21.869], [1.218, 1.286, 23.931], [4.743, 9.268, 21.535], [4.721, 8.008, 25.314], [9.891, 10.402, 21.977], [2.969, 9.301, 25.683], [8.219, 2.758, 25.31], [9.845, 0.878, 20.104], [9.726, 0.112, 18.197], [8.219, 4.016, 23.728], [6.474, 1.607, 25.739], [8.218, 8.008, 25.315], [9.968, 4.051, 25.686], [6.471, 0.171, 24.214], [1.465, 5.073, 20.078], [8.838, 2.595, 20.23], [10.17, 6.338, 20.211], [8.212, 9.038, 21.644], [8.894, 7.894, 19.728], [1.219, 2.759, 25.319], [4.494, 0.13, 20.093], [2.97, 5.421, 24.219], [9.964, 9.301, 25.687], [10.002, 7.746, 21.871], [3.037, 5.228, 22.115], [6.696, 7.863, 18.198], [1.759, 9.915, 17.62], [6.339, 1.452, 19.138], [9.305, 7.92, 16.755], [4.371, 8.203, 16.554], [1.478, 8.375, 12.12], [6.426, 1.326, 15.002], [3.276, 2.835, 21.22], [10.122, 3.491, 17.671], [10.433, 6.022, 18.142], [10.369, 9.806, 15.16], [5.652, 2.06, 12.627], [6.764, 5.513, 15.89], [3.549, 3.562, 17.434], [1.062, 2.15, 14.576], [4.641, 10.228, 15.269], [7.902, 2.954, 12.63], [8.07, 6.824, 13.169]]}, "structure_after_r2SCAN": {"cell_angstrom": [10.5, 10.5, 31.0], "elements": "O O O O O O O O O O Si O O Si O Si O Si Si Si O O Si O Si Si O O O O O O O O O Si Si Si Si O O O O Si Si Si Si O O O O O O Si O Si Si Si O Si Si O O O Si O O O O O O O O O Hf O O Hf O O O O Hf Hf O Hf Hf O O O O O O O Hf Hf Hf O O O Hf O O O O Hf O O O O O Hf Hf O O O O Hf O O O Hf Hf O O Hf Hf O O O Hf O Hf O O Hf Hf O Hf O Hf O O O O Tl Tl O Tl Tl Tl O Tl O Tl O Tl Tl Tl O Tl Tl", "tags": "111111010110011001101100110001111110100000001100101011010100010101000000212212122222111121121111122112211112221212222211212122112222211111212211111111111111111111", "positions_angstrom": [[1.955, 5.042, 11.177], [2.896, 6.069, 13.402], [9.26, 10.102, 10.992], [1.218, 0.461, 10.322], [9.837, 4.686, 11.112], [0.668, 4.707, 13.427], [4.453, 9.65, 7.02], [8.725, 0.724, 13.383], [8.537, 1.467, 6.571], [8.604, 7.017, 10.99], [3.333, 5.276, 12.012], [7.376, 3.233, 5.258], [0.946, 4.693, 7.26], [1.823, 5.339, 14.474], [5.767, 0.062, 10.767], [6.876, 3.673, 9.181], [5.668, 2.308, 6.783], [4.188, 2.288, 12.392], [1.756, 1.997, 10.502], [7.638, 4.477, 6.299], [7.483, 4.714, 10.226], [6.979, 2.12, 9.681], [7.037, 1.801, 6.043], [3.736, 7.984, 9.078], [10.391, 6.284, 16.524], [10.307, 10.275, 9.799], [4.227, 7.091, 6.672], [0.634, 2.072, 6.851], [2.06, 8.692, 7.153], [7.173, 9.278, 12.568], [3.923, 3.895, 12.584], [4.266, 6.01, 10.924], [9.427, 5.081, 16.044], [0.871, 2.692, 11.708], [9.634, 8.698, 13.192], [10.15, 5.696, 7.283], [5.783, 9.316, 11.749], [1.544, 3.213, 7.589], [5.978, 0.838, 9.43], [6.539, 0.26, 5.666], [0.088, 8.867, 8.985], [5.784, 6.479, 8.648], [7.687, 3.846, 7.797], [4.573, 2.698, 7.909], [3.741, 10.213, 13.945], [4.869, 7.086, 9.862], [0.469, 8.68, 7.403], [9.09, 5.178, 6.158], [5.75, 7.999, 10.834], [5.279, 3.87, 8.823], [3.5, 1.342, 13.569], [10.352, 9.984, 6.627], [3.275, 1.958, 11.054], [8.732, 9.873, 12.533], [9.738, 0.863, 8.758], [0.68, 4.311, 11.85], [5.798, 6.813, 7.041], [8.852, 5.663, 10.247], [4.536, 1.378, 8.865], [9.944, 0.983, 7.157], [3.575, 8.362, 7.489], [4.47, 9.429, 12.675], [6.461, 5.6, 6.212], [2.411, 4.154, 15.353], [6.073, 9.755, 6.882], [2.294, 9.582, 14.147], [9.519, 5.755, 8.777], [6.605, 8.215, 6.73], [3.15, 3.108, 7.248], [6.627, 10.364, 8.298], [1.504, 2.949, 9.177], [10.481, 7.232, 6.886], [5.291, 1.005, 23.73], [1.755, 9.976, 19.87], [1.789, 7.726, 25.12], [1.786, 8.98, 23.536], [1.1, 6.472, 15.392], [7.038, 5.141, 24.019], [1.433, 1.893, 20.632], [1.791, 6.254, 23.732], [7.037, 3.767, 25.489], [8.785, 8.982, 23.537], [10.538, 5.143, 24.019], [5.29, 2.474, 25.121], [5.336, 5.044, 19.789], [1.984, 3.593, 21.41], [8.886, 8.814, 18.136], [8.637, 5.197, 19.853], [8.788, 6.257, 23.729], [6.912, 2.601, 20.928], [3.466, 10.178, 21.896], [1.792, 3.728, 23.54], [5.053, 7.576, 19.728], [7.033, 10.004, 21.974], [3.582, 6.316, 20.326], [1.772, 8.697, 21.457], [3.298, 0.862, 20.062], [3.54, 1.327, 25.547], [3.538, 3.768, 25.498], [3.085, 1.346, 18.166], [8.62, 3.745, 21.262], [10.534, 1.328, 25.547], [3.54, 6.578, 25.547], [7.027, 4.977, 21.932], [8.57, 10.047, 19.869], [6.884, 6.473, 19.663], [7.104, 7.626, 21.218], [7.038, 9.018, 25.495], [8.789, 1.01, 23.721], [5.289, 6.256, 23.728], [3.566, 7.662, 21.778], [10.536, -0.108, 24.02], [5.428, 3.774, 21.419], [7.037, 6.576, 25.546], [10.538, 6.578, 25.545], [5.294, 8.981, 23.534], [5.286, 3.729, 23.538], [3.538, -0.108, 24.019], [1.89, 7.341, 19.874], [10.582, 4.631, 21.693], [1.788, 1.005, 23.736], [5.308, 9.011, 21.337], [5.29, 7.726, 25.119], [10.458, 10.143, 21.794], [3.539, 9.019, 25.488], [8.788, 2.476, 25.116], [10.411, 0.643, 19.935], [10.256, -0.111, 18.046], [8.788, 3.734, 23.534], [7.043, 1.325, 25.544], [8.788, 7.726, 25.12], [10.537, 3.77, 25.491], [7.041, -0.111, 24.019], [1.998, 4.826, 19.88], [9.419, 2.368, 20.049], [10.705, 6.122, 20.064], [8.76, 8.793, 21.467], [9.398, 7.684, 19.579], [1.788, 2.478, 25.124], [5.079, -0.112, 19.9], [3.539, 5.14, 24.024], [10.533, 9.019, 25.492], [10.562, 7.491, 21.696], [3.597, 4.964, 21.915], [7.187, 7.654, 18.055], [2.218, 9.627, 17.405], [6.898, 1.235, 18.957], [9.705, 7.755, 16.64], [4.935, 8.011, 16.402], [1.503, 8.326, 12.154], [6.456, 1.338, 14.951], [3.841, 2.586, 20.985], [10.7, 3.343, 17.621], [10.914, 5.868, 18.004], [10.436, 9.854, 15.151], [5.741, 2.032, 12.531], [7.179, 5.14, 15.83], [4.02, 3.294, 17.209], [1.188, 2.151, 14.548], [4.789, 10.13, 15.182], [7.997, 2.928, 12.594], [8.107, 6.819, 13.18]]}, "run_times": ["melt and quench of 2 cells with the learned potential PET-MAD, 64 runs (162 atoms): 2,665 to 5,609 s each on 4 vCPUs (AMD EPYC, Intel Xeon).", "r²SCAN relaxation, 119 runs (162 atoms): 107 to 829 s each on 16 vCPUs (AMD EPYC, Intel Xeon).", "HSE06 single point, 4 runs (162 atoms): 426 to 900 s each on 16 vCPUs (AMD EPYC, Intel Xeon)."]}